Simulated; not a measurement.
{"formula": "ScCoRuIn", "space_group": "F-43m", "property": "altermagnetism and spin splitting", "method": {"name": "r²SCAN", "program": "dft", "known_error": "Its classing of a given order agreed with a second analysis for all 137 antiferromagnets in our tests, so it is as sure as the calculated order and structure."}, "notes": ["In the calculated order, spins are opposed in half of the Co–Co pairs at 4.49 Å and in all at 6.35 Å. The real crystal's pattern can be another.", "The remaining notes are on the crystal's structure and ground state.", "r²SCAN puts the magnetic metals Cr, Fe and Co too low in energy beside many of their compounds, so one that has been made can seem unstable, most of all where that element is among its competing phases.", "r²SCAN can give a metal moments that are too large, or that the real one lacks, and can choose the wrong order."], "caution": "The crystal's structure or ground state is in some doubt; see the notes after the results.", "structure": {"cell": {"a": 6.352}, "sites": [["Sc", "4a", 0, 0, 0], ["Co", "4c", 0.25, 0.25, 0.25], ["Ru", "4d", 0.75, 0.75, 0.75], ["In", "4b", 0.5, 0.5, 0.5]], "relaxed_in": "r²SCAN", "starting_structure": "a calculated one from the Open Quantum Materials Database"}, "values": {"is_altermagnet": false, "largest_spin_moment_within_a_sphere_μB": 1.39}, "ground_state": {"method": "r²SCAN", "program": "dft", "energy_above_hull_meV_per_atom": 119, "magnetic_order": "antiferromagnetic"}, "notes_on_the_results": {"notes": ["It isn't an altermagnet, since a translation takes one spin's atoms to the other's, which makes the two spins' bands the same at every k-point. None of the orders that were searched is one.", "The remaining notes are on the crystal's structure and ground state.", "In its magnetic order, a distortion strains the crystal by up to 0.2%, which is averaged out in the structure that is given."]}}